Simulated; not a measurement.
{"formula": "Bi2Te3", "space_group": "R-3m", "property": "a calculation that gave no result", "of": "the electronic and static permittivities, Born charges and optical vibrations at Γ", "method": {"name": "the dielectric response, starting from the crystal as relaxed in HSE06", "program": "our DFT code", "in_general": "Perturbation theory gives the electronic permittivity and Born charges, without dispersion corrections. Where it can't take the ground state's functional, the crystal is relaxed in another. Harmonic vibrations give the ions' part. Against measurements, r²SCAN's electronic permittivity was typically 5% off (HSE06's 2%), at worst 31% high or 66% low, and the top frequency 3%. Across 120 crystals, r²SCAN's static permittivity was typically 4% off below 20, and 21% above. Our DFT code gives the electrons' response and force constants. A repeat uses VASP. Our own scripts take slopes where VASP gives only forces or Berry phases, impose symmetry and sum rules, find the modes, and apply Gonze and Lee's formulas."}, "notes": ["Its times may leave out other runs that it had begun."], "structure": {"cell": {"a": 4.387, "c": 32.724}, "sites": [["Bi", "6c", 0, 0, 0.3957], ["Te", "3a", 0, 0, 0], ["Te", "6c", 0, 0, 0.2191]], "relaxed_in": "HSE06", "starting_structure": "a measured one from the Crystallography Open Database"}, "notes_on_the_results": {"notes": ["It was stopped before it finished."]}, "run_times": {"this_calculation": ["Our DFT code, HSE06 DFPT Γ-point phonons with their ground state (5 atoms, 100 k-points): 19 min on 16 vCPUs (Intel Xeon).", "Our DFT code, r²SCAN DFPT Γ-point phonons with their ground state, 2 runs (5 atoms): 94 s (144 k-points) and 10 min (100 k-points) on 16 vCPUs (Intel Xeon).", "Our DFT code, HSE06 single point (5 atoms, 50 k-points): 58 s on 16 vCPUs (Intel Xeon).", "Our DFT code, HSE06 DFPT permittivity and Born charges with their ground state (5 atoms, 50 k-points): 5.2 min on 16 vCPUs (Intel Xeon).", "Our DFT code, HSE06 DFPT permittivity and Born charges with their ground state, unfinished (5 atoms, 256 k-points): 5.0 h on 16 vCPUs (AMD EPYC).", "Together these used 90 vCPU-hours."]}}